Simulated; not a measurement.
{"formula": "SrZn3Al", "space_group": "I4mm", "property": "electric field gradients and quadrupole couplings", "method": {"name": "r²SCAN", "program": "dft", "known_error": "In our tests on 74 crystals, 83 quadrupole couplings of various elements lay typically 10% from the measured ones, and within 25% four times in five, though small ones can be far off."}, "notes": ["The gradients are for atoms at rest. Vzz is the tensor's principal value of largest size. A coupling is the size of eQVzz/h, for the isotope's tabulated quadrupole moment Q (Stone, IAEA, INDC(NDS)-0833, 2021). A site's number counts its element's sites in the structure's order."], "caution": "Some of these results are doubtful; see the notes after them.", "values": {"sites": {"Sr": {"Vzz_1e21_V_per_m2": 1.73, "asymmetry": 0.0, "isotope": "87Sr", "quadrupole_coupling_size_MHz": 12.8, "highest_NQR_line_MHz": 2.13}, "Zn1": {"Vzz_1e21_V_per_m2": -0.25, "asymmetry": 0.0, "isotope": "67Zn", "quadrupole_coupling_size_MHz": 0.752, "highest_NQR_line_MHz": 0.225}, "Zn2": {"Vzz_1e21_V_per_m2": 1.6, "asymmetry": 0.47, "isotope": "67Zn", "quadrupole_coupling_size_MHz": 4.71, "highest_NQR_line_MHz": 1.36}, "Al": {"Vzz_1e21_V_per_m2": 0.67, "asymmetry": 0.0, "Vzz_axis": "along c (towards a neighbouring Zn)", "isotope": "27Al", "quadrupole_coupling_size_MHz": 2.38, "highest_NQR_line_MHz": 0.714}}}, "structure": {"cell": {"a": 4.389, "c": 10.667}, "sites": [["Sr", "2a", 0, 0, 0], ["Zn", "2a", 0, 0, 0.3814], ["Zn", "4b", 0, 0.5, 0.2537], ["Al", "2a", 0, 0, 0.6267]], "relaxed_in": "r²SCAN", "starting_structure": "a calculated one from the Alexandria database"}, "ground_state": {"method": "r²SCAN", "program": "dft", "energy_above_hull_meV_per_atom": 44, "magnetic_order": "none"}, "notes_on_the_results": {"notes": ["At Al, a coarser mesh of k-points changes the gradient by 6%.", "By Löwdin's projections, Al's p orbital along the axis of Vzz holds 1.00 electrons, and the two across it 1.05 each on average. These counts move charge from anions to cations, so they compare only between sites with like neighbours, and to about 0.03 electron. In our tests an imbalance of under 0.2 electron followed the gradient poorly.", "At Sr, Zn1 and Zn2, a coarser mesh of k-points may change the gradient by up to a quarter, or by 0.04 × 10²¹ V/m² where it is small."]}, "run_times": {"this_property": ["r²SCAN single point with electric field gradients, 2 runs (5 atoms): 19 s (1,944 k-points) and 45 s (4,000 k-points) on 4 vCPUs (AMD EPYC).", "r²SCAN single point (5 atoms, 864 k-points): 15 s on 4 vCPUs (AMD EPYC).", "Together these used 5.3 vCPU-minutes."]}}